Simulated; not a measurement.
{"title": "Electromigration barriers: the Co adatom on CoSi2(111)", "crystal": {"formula": "CoSi2", "structure": "fluorite", "space group": "Fm-3m (225)", "r²SCAN conventional cell's edges in Å, and its angles": [5.316, 5.316, 5.316, 90.0, 90.0, 90.0]}, "face": "An ideal cut, bare and relaxed, with no search for a reconstruction or segregation. It has Si outermost. Of this plane's 3 ideal cuts it's the lowest in r²SCAN, at the exact composition. Of the 5 densest lattice planes that were compared, this has the lowest r²SCAN surface energy, as the mean of a cut's two sides. Those cuts are all between whole layers. A face with only part of its top layer wasn't among them, and can be lower.", "method": "Plane-wave PAW DFT, in a periodic slab of 81 atoms, 7.6 Å thick, with its lowest layers held, about 15 Å of vacuum and a dipole correction, at the perfect crystal's lattice at 0 K, with no spin–orbit coupling or zero-point energy. The learned potential PET-MAD proposed the starting structures, and gives none of the values. Structures and vibrations are r²SCAN's, with collinear spin in a defect's cell, started on its Co, with 0.25 eV of Gaussian smearing and k-points about 0.19 Å⁻¹ apart. Energies are single points on an interpolated mesh that is twice as fine, extrapolated from 0.15 eV of smearing to none, each with a search for lower electronic and magnetic states at 0.32 Å⁻¹. PBEsol and RPBE take those structures, scaled to their own volumes of the crystal. The smooth cutoff's middle is 510 eV in r²SCAN and 390 eV in the others.", "lab_check": "This method missed its lab check. The main method differed from 11 measured barriers of a metal's own adatom, on faces of Al, Cu, Ir, Rh and W, by 22% on average (9 too high), and gave no value for 1 more. Our limit for passing is 20%. Vacancies, formation energies and compounds' faces are unchecked.", "our_tests": "In r²SCAN, on pure metals, larger slabs moved 47 defects' easiest barriers on average by 5% of their mean size (0.29 eV at most, and 8 by over 10%), their formation energies by 10% (0.22 eV, and 22), and 39 activation energies by 4% (0.28 eV, and 7). Denser k-points moved barriers and activation energies by under 1% on average, and δD's prefactor by up to twofold. Compounds' faces weren't tested so. A search can miss a lower form or route. ", "about": "As this defect travels it carries 1 Co atom with it. A migration barrier is the highest saddle of the lowest route found on which the defect advances without end, over the lowest form that has the same atoms, which needn't lie on that route. How much it carries depends on its number too, so the activation energy adds its formation energy, with atoms taken from or given to the bulk. That is an effective energy at 300 °C, with the chemical potentials that the bulk's single defects set at the exact composition. δD is its number per area in equilibrium, with its vibrations' entropy, times its diffusion coefficient and an atom's volume, on a terrace with no steps or thermal expansion. Neither δD nor the activation energy is given where it forms for under 0.15 eV in this slab, since a face with so cheap a defect wouldn't stay as it was cut. Rates are from classical harmonic transition-state theory, with the forms in equilibrium with each other, and are poor for barriers under about 0.15 eV. All methods use r²SCAN's vibrations of all the free atoms, in which any mode under 0.7 THz counts as that, but for a saddle's unstable one. Diffusion is that of a walk on the listed hops. A hop with no prefactor of its own takes that of r²SCAN's limiting one, and a form with no vibrations of its own takes the entropy of r²SCAN's lowest. The walk's count of parallel paths can be threefold off. The temperatures stand for a working chip, an accelerated test and the hottest step in making its wiring, at zero pressure. The current's force isn't calculated here. Lengths are in Å, volumes in Å³, charges in e and moments in μB. Bader charges are rough, and are left out where the program found their basins unstable.", "search": {"about": "The potential tried the extra atom's hops, alone and in exchange with a neighbour. The defect could have at most two further misplaced atoms or empty sites, within about 5 Å, and no deeper than 1.6 Å. It sought no saddle over 7 eV. r²SCAN screened the likely hops by single points, and refined the lowest routes by climbing-image elastic bands.", "on the potential": {"forms": 6, "elastic bands": 33}, "in r²SCAN": {"single points": 5, "relaxations": 3, "elastic bands": 2}}, "supercell": [[5.638, -9.7653, 0.0], [5.638, 9.7653, 0.0], [0.0, 0.0, 23.0]], "top layers of the clean face, in r²SCAN": {"Si": {"mean Bader charge": 0.48}, "Co": {"mean Bader charge": -1.01}}, "forms, with energies over each method's lowest": [{"form": 1, "energy, eV": {"r²SCAN": 0.0, "PBEsol": 0.0, "RPBE": 0.0}, "in r²SCAN": {"parts": [{"part": "Co adatom", "height over the top": 0.68, "straight beneath": "Si, 2.3 down", "neighbours": {"Si": "1 at 2.26, 3 at 2.33", "Co": "3 at 2.46"}, "Bader charge": 0.03, "moment": 1.7}], "structure": {"elements, in order": "Si18Co9Si36Co19", "positions": [[0.0, 0.0, 6.5], [1.8793, 1.085, 8.0345], [1.8793, 3.2551, 6.5], [3.7587, 4.3401, 8.0345], [3.7587, 6.5102, 6.5], [5.638, 7.5952, 8.0345], [1.8793, -3.2551, 6.5], [3.7587, -2.1701, 8.0345], [3.7587, 0.0, 6.5], [5.638, 1.085, 8.0345], [5.638, 3.2551, 6.5], [7.5173, 4.3401, 8.0345], [3.7587, -6.5102, 6.5], [5.638, -5.4252, 8.0345], [5.638, -3.2551, 6.5], [7.5173, -2.1701, 8.0345], [7.5173, 0.0, 6.5], [9.3966, 1.085, 8.0345], [3.7587, 2.1701, 7.2672], [5.638, 5.4252, 7.2672], [1.8793, -1.085, 7.2672], [5.638, -1.085, 7.2672], [7.5173, 2.1701, 7.2672], [3.7587, -4.3401, 7.2672], [7.5173, -4.3401, 7.2672], [9.3966, -1.085, 7.2672], [5.638, -7.5952, 7.2672], [3.7601, 2.171, 9.5276], [-0.0104, -0.0059, 11.1725], [1.879, 1.0845, 12.5059], [3.8555, 2.2259, 14.2793], [5.635, 5.4266, 9.5426], [1.8789, 3.2663, 11.1726], [3.7386, 4.3221, 12.6662], [5.6345, 5.4265, 14.1004], [1.8791, -1.0873, 9.5276], [3.7606, 6.5086, 11.1465], [5.643, 7.6206, 12.6662], [1.8788, -1.1975, 14.2789], [5.6335, -1.0828, 9.5426], [1.879, -3.2628, 11.1736], [3.7525, -2.1448, 12.6662], [5.6347, -1.0839, 14.0831], [7.5169, 2.1669, 9.5426], [3.7682, -0.0059, 11.1724], [5.6124, 1.0769, 12.6662], [7.5166, 2.1663, 14.1003], [3.761, -4.3387, 9.5426], [5.6441, 3.2587, 11.1735], [7.5168, 4.3399, 12.6509], [3.7609, -4.3385, 14.1004], [7.517, -4.3452, 9.5426], [3.7517, -6.5066, 11.1735], [5.6567, -5.443, 12.6662], [7.5167, -4.3433, 14.0827], [9.4005, -1.0827, 9.5427], [5.6353, -3.2566, 11.1465], [7.5167, -2.1703, 12.6406], [9.3986, -1.0839, 14.0827], [5.6359, -7.5943, 9.5275], [7.5169, 0.0024, 11.1464], [9.4209, 1.0768, 12.6661], [5.5395, -7.5392, 14.28], [1.8789, 1.0849, 10.3213], [0.0418, 0.0246, 13.5122], [3.7586, 4.3308, 10.362], [1.8784, 3.2055, 13.5123], [5.6457, 7.5993, 10.3619], [3.7628, 6.5071, 13.429], [3.7503, -2.166, 10.3619], [1.8786, -3.2597, 13.4751], [5.6299, 1.0896, 10.3619], [3.7154, 0.0245, 13.5123], [7.5169, 4.34, 10.3494], [5.6412, 3.2571, 13.475], [5.6373, -5.4345, 10.362], [3.7541, -6.5082, 13.4751], [7.517, -2.1703, 10.3417], [5.6327, -3.2581, 13.429], [9.404, 1.0898, 10.362], [7.5166, 0.0049, 13.4289], [1.878, 1.0854, 14.768]]}}}, {"form": 2, "energy, eV": {"r²SCAN": 1.07, "PBEsol": 1.39, "RPBE": 1.15}, "in r²SCAN": {"parts": [{"part": "Co vacancy", "site's depth under the top": 0.7}, {"part": "Co adatom", "height over the top": 0.65, "straight beneath": "Si, 2.2 down", "neighbours": {"Si": "1 at 2.21, 1 at 2.28, 1 at 2.29, 1 at 2.38", "Co": "1 at 2.49, 1 at 2.50"}, "moment": 1.51}, {"part": "Co adatom", "height over the top": 0.65, "straight beneath": "Si, 2.2 down", "neighbours": {"Si": "1 at 2.21, 1 at 2.28, 1 at 2.29, 1 at 2.38", "Co": "1 at 2.49, 1 at 2.50"}, "moment": 1.51}], "the parts' distances from each other": [2.47, 2.47, 3.65]}}, {"form": 3, "energy, eV": {"r²SCAN": 1.61, "PBEsol": 2.0, "RPBE": 1.61}, "in r²SCAN": {"parts": [{"part": "Co adatom", "height over the top": 1.45, "straight beneath": "Co, 2.2 down", "neighbours": {"Co": "1 at 2.21", "Si": "3 at 2.57"}, "moment": 2.06}]}}], "hops, with energies likewise": [{"hop": 1, "from form": 1, "to form": 2, "moves": ["Co goes 2.45 Å, from Co's site to off the sites"], "saddle, eV": {"r²SCAN": 1.46, "PBEsol": 1.67, "RPBE": 1.41}, "r²SCAN Vineyard prefactor from form 1, THz": 1.4}, {"hop": 2, "from form": 3, "to form": 1, "moves": ["Co goes 2.3 Å"], "saddle, eV": {"r²SCAN": 1.65, "PBEsol": 2.06, "RPBE": 1.65}}], "directions": {"in any direction": {"the hops in one period of r²SCAN's route, each in some orientation and sense": [1, 1], "limiting hop": {"r²SCAN": 1, "PBEsol": 1, "RPBE": 1}, "migration barrier, eV": {"r²SCAN": 1.46, "PBEsol": 1.67, "RPBE": 1.41, "spread": "0.25 eV, or 17% of their mean size"}, "activation energy, with its formation, eV": {"r²SCAN": 2.01, "PBEsol": 2.7, "RPBE": 2.16, "spread": "0.69 eV, or 30% of their mean size"}, "rates": {"r²SCAN unstable mode, i THz": 2.7, "r²SCAN Vineyard prefactor from form 1, in the fixed cell, THz": 1.4, "log10 of the passages over one such saddle each way, per second, over the number of defects in the lowest form": {"100 °C": {"r²SCAN": -7.5, "PBEsol": -10.3, "RPBE": -7.0, "spread": 3.3}, "300 °C": {"r²SCAN": -0.7, "PBEsol": -2.5, "RPBE": -0.3, "spread": 2.2}, "400 °C": {"r²SCAN": 1.2, "PBEsol": -0.3, "RPBE": 1.6, "spread": 1.9}}}, "log10 of the defect's own diffusion coefficient at 300 °C, in cm²/s": {"r²SCAN": -15.6, "PBEsol": -17.5, "RPBE": -15.3}, "limiting saddle, in r²SCAN": {"moving atoms": [{"element": "Co", "off the straight line": 0.24, "neighbours": {"Si": "2 at 2.23, 1 at 2.25", "Co": "2 at 2.78"}, "Bader charge": -0.07, "moment": 1.6}], "structure": {"elements, in order": "Si18Co9Si36Co19", "positions": [[0.0, 0.0, 6.5], [1.8793, 1.085, 8.0345], [1.8793, 3.2551, 6.5], [3.7587, 4.3401, 8.0345], [3.7587, 6.5102, 6.5], [5.638, 7.5952, 8.0345], [1.8793, -3.2551, 6.5], [3.7587, -2.1701, 8.0345], [3.7587, 0.0, 6.5], [5.638, 1.085, 8.0345], [5.638, 3.2551, 6.5], [7.5173, 4.3401, 8.0345], [3.7587, -6.5102, 6.5], [5.638, -5.4252, 8.0345], [5.638, -3.2551, 6.5], [7.5173, -2.1701, 8.0345], [7.5173, 0.0, 6.5], [9.3966, 1.085, 8.0345], [3.7587, 2.1701, 7.2672], [5.638, 5.4252, 7.2672], [1.8793, -1.085, 7.2672], [5.638, -1.085, 7.2672], [7.5173, 2.1701, 7.2672], [3.7587, -4.3401, 7.2672], [7.5173, -4.3401, 7.2672], [9.3966, -1.085, 7.2672], [5.638, -7.5952, 7.2672], [3.7722, 2.1632, 9.5134], [-0.027, -0.0187, 11.1644], [1.8903, 0.9565, 12.5252], [4.1227, 1.8784, 14.4854], [5.6389, 5.4286, 9.5362], [1.8702, 3.2766, 11.0563], [3.868, 4.3981, 12.5334], [5.6822, 5.4471, 14.1511], [1.8649, -1.0813, 9.5344], [3.7588, 6.5277, 11.1673], [5.6058, 7.6058, 12.6888], [1.8645, -1.1052, 14.2228], [5.6373, -1.0895, 9.5379], [1.867, -3.2575, 11.1899], [3.7439, -2.1687, 12.637], [5.6736, -1.1004, 14.0427], [7.5224, 2.1724, 9.5376], [3.7913, -0.0284, 11.1494], [5.6468, 1.0709, 12.6431], [7.5324, 2.1763, 14.0816], [3.748, -4.3475, 9.5429], [5.6598, 3.2414, 11.1734], [7.5048, 4.3285, 12.6871], [3.7156, -4.3223, 14.1064], [7.516, -4.3355, 9.5245], [3.7463, -6.5007, 11.1638], [5.649, -5.4131, 12.6528], [7.391, -4.104, 14.2671], [9.397, -1.0817, 9.535], [5.6187, -3.2413, 11.137], [7.5263, -2.1747, 12.6421], [9.3863, -1.1056, 14.0892], [5.6344, -7.5939, 9.52], [7.5301, 0.005, 11.1201], [9.4186, 1.0792, 12.6614], [5.5768, -7.5533, 14.2849], [1.8863, 1.1105, 10.3679], [0.0239, 0.0321, 13.5031], [3.7505, 4.3249, 10.3539], [3.0276, 3.8214, 14.5238], [5.63, 7.5954, 10.3751], [3.7413, 6.4291, 13.5218], [3.7394, -2.1736, 10.3411], [1.8688, -3.2317, 13.5021], [5.6342, 1.0912, 10.3596], [3.754, -0.0354, 13.4915], [7.5081, 4.3389, 10.3742], [5.5753, 3.2619, 13.5385], [5.6411, -5.4292, 10.3686], [3.8149, -6.4946, 13.4716], [7.5207, -2.1805, 10.3528], [5.597, -3.2718, 13.433], [9.4136, 1.0977, 10.3596], [7.5334, 0.0036, 13.3893], [1.936, 1.2695, 14.6629]]}}}}, "for reference, copper's adatom on (111), calculated alike": {"migration barrier, eV": {"r²SCAN": 0.05, "PBEsol": 0.05, "RPBE": 0.05}, "activation energy, with its formation, eV": {"r²SCAN": 0.94, "PBEsol": 0.99, "RPBE": 0.75}}, "doubts": ["In r²SCAN the Co vacancy on (111) forms for under 0.15 eV, so in equilibrium this face wouldn't stay as it was cut.", "Some of these results are doubtful; see the notes after them."], "notes_on_the_results": {"doubts": ["On the potential it also had a lower form that was too wide, deep or tangled to be followed.", "In a run of the vibrations the program warned that an open shell of electrons makes a harmonic frequency unsure, so the entropies and prefactors are less sure.", "In r²SCAN the Si adatom on (111) forms for under 0.15 eV, so in equilibrium this face wouldn't stay as it was cut."]}, "run_times": ["r²SCAN relaxation of the crystal, and its stresses in each functional, in the DFT code (3 atoms): 21 s on 16 vCPUs (AMD EPYC).", "r²SCAN relaxation of the clean face in the DFT code (9 atoms): 6 s on 16 vCPUs (AMD EPYC).", "r²SCAN relaxation, 4 runs (81 to 82 atoms): 14 to 19 s each on one H200.", "r²SCAN single point, with a search for lower electronic states, in the DFT code, 6 runs (81 to 82 atoms): 19 to 42 s each on one H200.", "PBEsol single point, with a search for lower electronic states, in the DFT code, 6 runs (81 to 82 atoms): 13 to 21 s each on one H200.", "RPBE single point, with a search for lower electronic states, in the DFT code, 6 runs (81 to 82 atoms): 16 to 29 s each on one H200.", "r²SCAN vibrations in the DFT code, 3 runs (81 to 82 atoms): 25 to 2,155 s each on one H200.", "search for forms and paths on a learned potential (82 atoms): 637 s on 16 vCPUs (AMD EPYC).", "r²SCAN single points on proposed structures in the DFT code (82 atoms): 33 s on one H200.", "r²SCAN climbing-image elastic band in the DFT code, 2 runs (82 atoms): 115 to 182 s each on one H200."]}